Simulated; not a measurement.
{"formula": "ScTiP2", "space_group": "R-3m", "property": "orbital make-up of the electronic states", "method": {"name": "r²SCAN, with Löwdin's projections of the states", "program": "our DFT code", "known_error": "In our tests on 61 crystals, our DFT code and VASP agreed within 0.05 eV on a centre and 1 point on a share nine times in ten, but another choice of orbitals often changes a share by 10 to 60% of itself, and typically moves a centre by 0.1 eV, or by 0.3 for an early metal's d and 0.7 for a metal's p."}, "notes": ["Our DFT code projects the states on free atoms' orbitals, made orthogonal by Löwdin's method, and our own script averages over energy, so counts and shares are approximate.", "A shell's centre is the mean energy of the middle 80% of its filled states, over all its element's atoms, and its marks are the means around their 10% and 90% points. Its count includes its share of the bonds, so a formally empty shell has one too.", "Energies are from the Fermi level, and states are counted down to −17 eV. A shell may have gaps between its marks, so its centre is a mean and needn't be a level. Weight in a distant band can pull a mark far out, and the centre too.", "Densities of states are of both spins, and are converged to about 5%, except beside narrow peaks and in dips. Those at the Fermi level are averaged over about 0.1 eV, so beside a steep edge they take in its tail.", "The rest of the states lies in shells that aren't named, such as most elements' outer s, or in no orbital, as between the atoms. Most metals' empty p shells aren't projected on, so their neighbours' counts and shares take in part of that weight.", "The d shell of Sc is wide enough to take in part of the neighbours' states, so its weight in the filled states and at the Fermi level can be too high."], "structure": {"cell": {"a": 3.622, "c": 17.912}, "sites": [["Sc", "3a", 0, 0, 0], ["Ti", "3b", 0, 0, 0.5], ["P", "6c", 0, 0, 0.2452]], "relaxed_in": "r²SCAN", "starting_structure": "a calculated one from the Alexandria database"}, "values": {"filled_shells": {"Sc 3d": {"electrons_per_atom": 1.9, "centre_eV": null, "lower_mark_eV": null, "upper_mark_eV": -0.9}, "Ti 3d": {"electrons_per_atom": 2.9, "centre_eV": -2.94, "lower_mark_eV": null, "upper_mark_eV": -0.3}, "P 3p": {"electrons_per_atom": 4.0, "centre_eV": -3.61, "lower_mark_eV": -5.3, "upper_mark_eV": -2.0}}, "states_at_the_fermi_level_per_eV_per_atom": 0.54, "mean_states_per_eV_per_atom_in_ranges_from_the_fermi_level": {"−1.5 to 0 eV": 0.21, "−0.3 to 0 eV": 0.4, "0 to 0.3 eV": 0.57, "0 to 1.5 eV": 0.89}, "shares_at_the_fermi_level_percent": {"Ti 3d": 66, "Sc 3d": 17, "P 3p": 11, "the rest": 6}, "states_at_the_fermi_level_per_eV_per_atom_of_its_element": {"Sc 3d": 0.38, "Ti 3d": 1.42, "P 3p": 0.12}}, "ground_state": {"method": "r²SCAN", "program": "our DFT code", "energy_above_hull_meV_per_atom": 52, "magnetic_order": "none"}, "notes_on_the_results": {"notes": ["Part of Sc 3d lies far down, among the s bands, which pull its lower mark down to −8.4 eV, and can pull its centre too, which comes out at −3.23 eV, so neither is given as a value.", "Part of Ti 3d lies far down, among the s bands, which pull its lower mark down to −6.9 eV, so that isn't given as a value.", "Within 1.5 eV of the Fermi level the density of states, per eV and atom and averaged over about 0.1 eV, is highest (1.78) at +1.25 eV. Within 1.5 eV of the Fermi level it is lowest (0.13) at −1.10 eV."]}, "run_times": {"this_property": ["Our DFT code, r²SCAN single point with density of states (4 atoms, 12×12×12 k-mesh, 21×21×21 k-mesh for the density of states): 7 s on 16 vCPUs (AMD EPYC)."]}}